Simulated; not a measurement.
{"formula": "C20H10N4O2", "space_group": "P-1", "property": "Bader charges", "method": {"name": "r²SCAN+rVV10, with Bader's analysis of the density", "program": "our DFT code", "known_error": "In our tests on over 100 crystals, our DFT code's and VASP's mean charges of an element differed by 0.01 e in the median, and by about 0.3 e at most, in perchlorates, where our DFT code's match a calculation with all the electrons."}, "notes": ["Sites are numbered by element in the order of the structure's list, and are given only where an element's atoms differ by 0.05 e or more.", "A Bader charge is not an oxidation state: in a salt it's usually smaller, and in an alloy it also counts how the atoms share the space.", "Our own script averages the atoms' charges, and gives any maximum of the density on a bond between two like atoms of a non-metal or metalloid to those atoms."], "caution": "The crystal's structure or ground state is in some doubt; see the notes after the results.", "values": {"mean_charges_e": {"C": 0.28, "H": 0.2, "O": -1.24, "N": -1.29}, "charges_of_unlike_sites_e": {"C1": 0.01, "C2": 0.02, "C3": 0.45, "C4": -0.03, "C5": -0.02, "C6": 0.0, "C7": -0.02, "C8": 0.09, "C9": 1.42, "C10": 0.93, "H1": 0.1, "H2": 0.09, "H3": 0.13, "H4": 0.13, "H5": 0.53}, "mean_basin_volumes_Å3": {"C": 9.6, "H": 5.2, "O": 16.9, "N": 17.3}}, "structure": {"cell": {"a": 3.645, "b": 6.622, "c": 14.704, "alpha": 91.37, "beta": 97.24, "gamma": 94.98}, "sites": [["C", "2i", -0.0158, 0.0622, 0.1779], ["C", "2i", 0.0064, 0.3004, 0.3065], ["C", "2i", 0.0448, 0.6553, 0.5996], ["C", "2i", 0.0752, 0.8965, 0.7327], ["C", "2i", 0.0563, 0.5181, 0.456], ["C", "2i", 0.1189, 0.2148, 0.1247], ["C", "2i", 0.1416, 0.4559, 0.2533], ["C", "2i", 0.1929, 0.4124, 0.1628], ["C", "2i", 0.2371, 0.7213, 0.4587], ["C", "2i", 0.3207, 0.5716, 0.1081], ["H", "2i", 0.0788, 0.0897, 0.8518], ["H", "2i", 0.1821, 1.0188, 0.693], ["H", "2i", 0.1683, 0.1841, 0.0549], ["H", "2i", 0.2074, 0.6088, 0.2826], ["H", "2i", 0.345, 0.9357, 0.5701], ["O", "2i", 0.3884, 0.8216, 0.4015], ["N", "2i", 0.2135, 0.7966, 0.5473], ["N", "2i", 0.4214, 0.7019, 0.0637]], "relaxed_in": "r²SCAN+rVV10", "starting_structure": "a measured one from the Crystallography Open Database"}, "ground_state": {"method": "r²SCAN+rVV10", "program": "our DFT code", "energy_above_hull_meV_per_atom": 253, "magnetic_order": "none"}, "notes_on_the_results": {"notes": ["The remaining notes are on the crystal's structure and ground state.", "Its volume ends 5% smaller than in the measured structure from which it began. The calculation leaves out thermal and zero-point expansion.", "In our tests on crystals of molecules, so narrow a gap in r²SCAN+rVV10 was typically 25 to 40% narrower than HSE06's, which may itself be too narrow."]}, "run_times": {"this_property": ["Our DFT code, r²SCAN+rVV10 single point with Bader charges (36 atoms, 120 k-points): 22 s on 16 vCPUs (AMD EPYC)."]}}